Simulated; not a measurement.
{"formula": "MnPO4", "space_group": "P-1", "property": "relaxed structure and formation energy", "method": {"name": "r²SCAN+U (U = 1.7 eV on Mn)", "program": "dft", "known_error": "On oxides and halides with a U in our tests, it missed measured formation enthalpies by 0.03 eV per atom and volumes by 1% on average. Its competing phases and elements may have used any of our builds. Put on one zero, their energies agreed within 0.13 meV per atom in nine of ten, but about one magnetic run in fifty ended in another state."}, "notes": ["A learned potential took the relaxation's first steps, and DFT finished it. No distortion of lower symmetry was looked for, except any that an order of spins or orbitals brings, so the crystal may be unstable against one.", "The hull is built from a list of measured and predicted phases of these elements, in the same method. Most of those were relaxed by a learned potential and then loosely by DFT, which in a few left the potential's cell as it was.", "The energies of the metals with a U, and of O₂, F₂ and Cl₂, each have a shift that is fitted to measured formation enthalpies.", "A label such as O1 counts that element's sites, in the structure's order.", "The formation energy is relative to Mn's fitted energy, black P (measured enthalpies usually start from red P or else from white P, which lies higher) and O₂'s fitted energy.", "The relaxed crystal is itself among the listed phases, one from the Materials Project.", "In our tests on oxides, the gap in r²SCAN with a U missed measured ones by 0.5 eV on average, and was about as often too wide as too narrow.", "r²SCAN+U can choose the wrong magnetic order, or give one to a crystal that really has none."], "caution": "Some of these results are doubtful; see the notes after them.", "structure": {"cell": {"a": 5.018, "b": 5.111, "c": 6.147, "alpha": 79.04, "beta": 88.83, "gamma": 73.01}, "sites": [["Mn", "2i", 0.133, 0.2671, 0.2028], ["P", "2i", 0.2895, 0.1432, 0.715], ["O", "2i", 0.1225, 0.3483, 0.8686], ["O", "2i", 0.1963, 0.8851, 0.7489], ["O", "2i", 0.2468, 0.3115, 0.4784], ["O", "2i", 0.4005, 0.9249, 0.2124]], "relaxed_in": "r²SCAN+U (U = 1.7 eV on Mn)", "before_relaxation": {"source": "a calculated one from the Alexandria database", "space_group": "P-1", "cell": {"a": 5.13, "b": 5.23, "c": 6.231, "alpha": 79.03, "beta": 88.64, "gamma": 72.44}, "sites": [["Mn", "2i", 0.1307, 0.2641, 0.2046], ["P", "2i", 0.2865, 0.1428, 0.7164], ["O", "2i", 0.1245, 0.35, 0.8684], ["O", "2i", 0.1916, 0.8914, 0.7521], ["O", "2i", 0.2445, 0.3084, 0.4805], ["O", "2i", 0.4067, 0.9261, 0.2124]]}}, "values": {"formation_energy_eV_per_atom": -2.3, "energy_above_hull_meV_per_atom": 40, "band_gap_eV": 1.55, "gap_is_direct": false, "least_direct_gap_eV": 1.79, "density_g_per_cm3": 3.37, "volume_Å3_per_atom": 12.33, "magnetic_order": "antiferromagnetic", "kind_of_order_is_decided_in_this_method": true, "net_moment_μB_per_formula_unit": 0.0, "dimensions_of_bonding": 3, "is_polar": false, "nearest_neighbours_Å": {"P–O": 1.5, "Mn–O": 1.86}, "neighbours": {"Mn": "5 O at 1.86 to 2.02 Å [MnO₅ square pyramid]", "P": "4 O at 1.50 to 1.59 Å", "O1": "1 P at 1.59 Å and 2 Mn at 1.98 and 2.02 Å", "O2": "1 P at 1.50 Å and 1 Mn at 2.02 Å (P–O–Mn 145°)", "O3": "1 P at 1.53 Å and 1 Mn at 1.87 Å (P–O–Mn 136°)", "O4": "1 P at 1.55 Å and 1 Mn at 1.86 Å (P–O–Mn 125°)"}, "shortest_distances_of_other_pairs_Å": {"Mn–Mn": 3.11}, "lowest_mixture_of_other_formulas": [{"formula": "Mn7(P2O7)4", "space_group": "C222_1", "share_of_atoms": 0.597, "formation_energy_eV_per_atom": -2.424, "structure_is_from": "the Materials Project"}, {"formula": "MnP2O7", "space_group": "P-1", "share_of_atoms": 0.278, "formation_energy_eV_per_atom": -2.249, "structure_is_from": "the Materials Project"}, {"formula": "MnO2", "space_group": "P4_2/mnm", "share_of_atoms": 0.125, "formation_energy_eV_per_atom": -1.836, "structure_is_from": "the Materials Project"}], "energy_above_that_mixture_meV_per_atom": 2}, "measured": ["Measured on MnPO4 (purpurite, Pnma): density 3.4 g/cm³."], "notes_on_the_results": {"notes": ["Through its 5 O, Mn shares an edge with 1 Mn, and corners with 5 P. Through its 4 O, P shares corners with 5 Mn.", "The crystal lies 40 meV per atom above another structure of this formula, one built by analogy with a form of MnAsO₄, in space group P2_1/c. That structure has a formation energy of −2.340 eV per atom and 11.3 Å³ per atom, and is listed with 24 atoms in its primitive cell. On its own mesh of k-points, that structure's gap is 1.2 eV in r²SCAN+U (a full calculation may find another magnetic order, and a gap that differs by about 1 eV).", "Occupations of the d shells' natural orbitals, out of 1 for each spin, with U = 1.7 eV on Mn: Mn, majority 0.99 × 3, 0.98, 0.42 and minority 0.23, 0.12, 0.08, 0.07, 0.06.", "The electrons with a U may settle in several states, and this is the lowest that a search found in this cell.", "The band gap is indirect, from the zone-boundary point k = (0.5, 0.5, 0.5) to Γ. The least direct gap lies at a point near k = (0.41, 0.39, 0.06). Here k is in the reciprocal axes of the conventional cell."]}, "run_times": {"relaxation_and_ground_state": ["The learned potential PET-OMat, first guess at the structure, which DFT may not use (12 atoms): 14 s on 4 vCPUs (AMD EPYC).", "r²SCAN+U single point, 7 runs (12 atoms, spin-polarised): from 12 s (80 k-points, light settings) to 16 s (40 k-points, light settings) on 4 vCPUs (AMD EPYC), summing to 1.8 min.", "r²SCAN+U single point, 20 runs (spin-polarised): from 7 s (12 atoms, 96 k-points, light settings) to 37 s (12 atoms, 252 k-points) on 16 vCPUs (AMD EPYC), summing to 3.7 min.", "r²SCAN+U search for the lowest filling of the orbitals, 2 runs (12 atoms, 18 k-points, spin-polarised, light settings): 12 to 24 s each on 4 vCPUs (AMD EPYC).", "r²SCAN+U relaxation (12 atoms, 140 k-points, spin-polarised, 8 steps): 35 s on 16 vCPUs (AMD EPYC).", "r²SCAN+U single point with band energies, 3 runs (12 atoms, 252 k-points, spin-polarised): from 29 s (bands at 238 k-points) to 30 s (bands at 15 k-points) on 16 vCPUs (AMD EPYC), summing to 88 s.", "Together these used 1.7 vCPU-hours."]}}